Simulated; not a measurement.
{"formula": "Ca2MgBr6", "space_group": "C2/m", "property": "refractive index and optical absorption", "method": {"name": "r²SCAN+rVV10 by independent particles, moved to HSE06's gap, without excitons, local fields, phonons or spin–orbit coupling", "program": "dft", "known_error": "In our tests on 54 crystals with direct gaps over 1.2 eV, it missed the refractive index measured below the gap by 3% on average, while Abbe numbers were about a quarter too high, and absorption near the edge was often only half the measured."}, "notes": ["Local fields would lower the index and the absorption most for light polarised perpendicular to its layers. In our tests on four layered semiconductors, that index less the one within the layers was 0.2 to 0.6 too high, so a large birefringence may be half the real one, and a small one many times too small or of the wrong sign.", "The onsets rest on HSE06's gap, which is too narrow in such halides, and leave out excitons, which lower a real edge and so take back part of that error. In our tests on five, that gap lay from 1.5 eV under the measured edge of absorption to 0.3 above it.", "The remaining notes are on the crystal's structure and ground state.", "The gap of a halide in r²SCAN+rVV10 is typically 25 to 35% too narrow, by our tests."], "caution": "Some of these results are doubtful; see the notes after them.", "values": {"refractive_index_at_long_wavelengths": 1.8, "electronic_permittivity": 3.23, "refractive_index_at_589_nm": 1.83, "refractive_index_at_589_nm_by_polarisation": {"at 34° from a": 1.81, "along b": 1.84, "at 46° from c": 1.85}, "birefringence_at_long_wavelengths": 0.034, "birefringence_at_589_nm": 0.037, "abbe_number": 35, "onset_of_direct_absorption_at_1_per_μm_eV": 5.58, "onset_above_band_gap_eV": 0.19, "onset_of_direct_absorption_at_10_per_μm_eV": 6.27, "direct_absorption_at_589_nm_per_μm": 0, "efficiency_of_an_ideal_solar_cell_0.5_μm_thick_by_direct_absorption_percent": 0.0}, "structure": {"cell": {"a": 14.45, "b": 4.075, "c": 9.505, "beta": 102.19}, "sites": [["Ca", "4i", 0.3335, 0, 0.6744], ["Mg", "2a", 0, 0, 0], ["Br", "4i", 0.0233, 0, 0.2865], ["Br", "4i", 0.3094, 0, 0.3641], ["Br", "4i", 0.3716, 0, 0.9837]], "relaxed_in": "r²SCAN+rVV10", "starting_structure": "a calculated one from the Alexandria database"}, "ground_state": {"method": "r²SCAN+rVV10", "program": "dft", "energy_above_hull_meV_per_atom": 16, "magnetic_order": "none"}, "notes_on_the_results": {"notes": ["Every transition is moved up by 0.54 eV, which makes the least direct gap 5.39 eV, as in HSE06. That is also its band gap.", "The transition across r²SCAN+rVV10's least direct gap, at Γ, is allowed: its Kane energy 2|p|²/m is 1.97 eV, as a mean over polarisations.", "Some polarisation reaches 1 per μm at 5.42 eV, and at 5.71 eV all of them do, a spread of 0.30 eV. The first polarisation lies at 23° from a and the last at 27° from c, 82° apart.", "Up to 12 eV, the mean ε₂, smoothed by 0.1 eV, has a peak of 6.0 at 8.6 eV.", "Spin–orbit coupling, which is left out, narrows the least direct gap by 0.12 eV, and may move the onsets by as much."]}, "run_times": {"this_property": ["HSE06 single point with band energies (9 atoms, 25 k-points, bands at 6 k-points): 8 s on 16 vCPUs (AMD EPYC).", "r²SCAN+rVV10 single point with independent-particle optics (9 atoms, 60 k-points, 95 bands, k·p interpolation between the k-points): 33 s on 4 vCPUs (AMD EPYC).", "r²SCAN+rVV10 single point with independent-particle optics (9 atoms, 60 k-points, 1 k-point for the optics, 37 empty bands): 15 s on 4 vCPUs (AMD EPYC).", "Together these used 5.3 vCPU-minutes."]}}